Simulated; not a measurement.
{"formula": "Y3Cu", "space_group": "Pnma", "property": "magnetic ground state among collinear orders", "method": {"name": "r²SCAN", "program": "dft", "known_error": "On metals with no moment on V to Ni or in an f shell in our tests, it told rightly whether a magnet has a net moment or is an antiferromagnet in 4 of 7, gave moments to 7 of 18 that have no magnetic order, and made weak magnets' moments several times too large. Its competing phases and elements may have used any of our builds. Put on one zero, their energies agreed within 0.13 meV per atom in nine of ten, but about one magnetic run in fifty ended in another state."}, "notes": ["The moments are spins alone, and a site's is that within a sphere whose radius is about 0.4 of its atom's shortest bond.", "A label such as Y1 counts that element's sites, in the structure's order.", "The polarisation is averaged over about 0.1 eV."], "caution": "Some of these results are doubtful; see the notes after them.", "structure": {"cell": {"a": 6.949, "b": 9.817, "c": 6.479}, "sites": [["Y", "4c", 0.0249, 0.25, 0.1397], ["Y", "8d", 0.1819, 0.0638, 0.6807], ["Cu", "4c", 0.394, 0.25, 0.9443]], "relaxed_in": "r²SCAN", "starting_structure": "a calculated one from the Alexandria database"}, "values": {"magnetic_order": "ferromagnetic", "kind_of_order_is_decided_in_this_method": true, "net_moment_μB_per_formula_unit": 0.64, "magnetisation_T": 0.067, "site_moments_μB": {"Y1": 0.07, "Y2": 0.06}, "spin_polarisation_at_fermi_level_percent": 5, "list_of_orders": [{"order": "parallel spins", "energy_meV_per_magnetic_atom": 0}, {"order": "no moments", "energy_meV_per_magnetic_atom": 12.7}]}, "ground_state": {"method": "r²SCAN", "program": "dft", "energy_above_hull_meV_per_atom": 12}, "notes_on_the_results": {"notes": ["By their coarse meshes of k-points, the list's energies can be several meV off.", "DFT often gives a metal weak moments that the real one lacks, so this one's may not be real.", "This is the lowest state found from eight collinear starts. The list's distances and energies, per Y, are from rougher runs with fewer k-points, on the structure relaxed from parallel spins. With the two compared states relaxed and with the full k-points, the best other state lies 6.3 meV per Y higher."]}}